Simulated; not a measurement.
{"formula": "Y4RuGa", "space_group": "C2/c", "property": "Bader charges", "method": {"name": "r²SCAN, with Bader's analysis of the density", "program": "our DFT code", "known_error": "In our tests on over 100 crystals, our DFT code's and VASP's mean charges of an element differed by 0.01 e in the median, and by about 0.3 e at most, in perchlorates, where our DFT code's match a calculation with all the electrons."}, "notes": ["Sites are numbered by element in the order of the structure's list, and are given only where an element's atoms differ by 0.05 e or more.", "A Bader charge is not an oxidation state: in a salt it's usually smaller, and in an alloy it also counts how the atoms share the space.", "Our own script averages the atoms' charges, and gives any maximum of the density on a bond between two like atoms of a non-metal or metalloid to those atoms.", "Electrons between the atoms, as in an electride, count as an atom's unless the density has a maximum there."], "caution": "The crystal's structure or ground state is in some doubt; see the notes after the results.", "values": {"mean_charges_e": {"Y": 1.22, "Ru": -2.48, "Ga": -2.4}, "charges_of_unlike_sites_e": {"Y1": 1.26, "Y2": 1.18}, "mean_basin_volumes_Å3": {"Y": 21.7, "Ru": 32.5, "Ga": 39.8}}, "structure": {"cell": {"a": 8.944, "b": 13.291, "c": 6.269, "beta": 121.43}, "sites": [["Y", "8f", 0.1214, 0.1779, 0.0909], ["Y", "8f", 0.212, 0.4367, 0.2996], ["Ru", "4e", 0, 1.0005, 0.25], ["Ga", "4e", 0, 0.6325, 0.25]], "relaxed_in": "r²SCAN", "starting_structure": "a calculated one from the Alexandria database"}, "ground_state": {"method": "r²SCAN", "program": "our DFT code", "energy_above_hull_meV_per_atom": 53, "magnetic_order": "ferromagnetic", "kind_of_order_is_decided_in_this_method": false}, "notes_on_the_results": {"notes": ["The remaining notes are on the crystal's structure and ground state.", "The magnetic order is undecided, since the lowest states are too close to rank with confidence. DFT often gives a metal weak moments that the real one lacks, so this one's may not be real."]}, "run_times": {"this_property": ["Our DFT code, r²SCAN single point with Bader charges (12 atoms, 288 k-points, spin-polarised): 77 s on 16 vCPUs (AMD EPYC)."]}}